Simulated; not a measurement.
{"title": "A matched pair for the selective deposition of SiO₂: Si(NCO)₄, with aniline as the inhibitor, on Cu(111) and on Si₃N₄", "precursor": "Si(NCO)₄ [tetrakis(isocyanato)silane]", "inhibitor": "aniline", "co-reactant": "H₂O [water]", "series": ["Selective deposition: each precursor, after aniline, on two surfaces. The first is bare Cu(111), and the second is amorphous Si₃N₄ with 4.3 NH₂ and 4.3 NH per nm²"], "method": "Plane-wave PAW DFT, on periodic slabs. Learned potentials quenched any glass and proposed the poses and paths, and r²SCAN+rVV10 refined the lowest, so it gives the structures, bond lengths and charges. The other functionals' energies are single points on those structures, with hybrids only where the slab has a gap. A lower pose or path may exist, and only a few sorts of first reaction were searched. On a layer those were up to three sorts at what is left of the surface, and one attack on the inhibitor.", "known_errors": "Such calculations failed our test of whether they predict a measured selectivity. A kinetic rule, which we fixed beforehand, turned their energies into a call of growth on one surface, on the other, or with no selectivity. It was right for 22 of 50 published cases (44%), where always saying “no selectivity” is right for 25. Of the 25 selective cases it got 6 and had 3 backwards, and it called 9 of the other 25 selective. Where all the functionals agreed it was right for 19 of 38. On 24 further cases it got 11, as does that same guess. This tests the slabs, the energies and that rule together, and says nothing of any one energy's accuracy. The simpler comparisons of rates that are given here weren't tested themselves, and neither they nor the methods' agreement should be read as a forecast of whether or where a film grows. Each surface is one small, ideal patch, which is taken to stay as it is. A rate is that of the most reactive site that was found, however scarce, so a face with few such sites can seem as reactive as one with many. Steps, grain boundaries, dirt, later reactions, the precursor's decomposition in the gas and the growth of nuclei are left out, so a ratio of first steps' rates isn't a film's selectivity. This method's transition states missed our check against measurements: r²SCAN+rVV10 put 18 of 19, mostly of small molecules on silicon and metals, lower against the gas than experiments do, and was off by 0.38 eV on average (76% of their mean size, or 3.7 decades in a rate at 250 °C), and rev-vdW-DF2 by 0.30 eV (59%). A second check judged r²SCAN+rVV10's mean errors by pass marks that we fixed beforehand. Its measurements are mostly of small molecules, and its desorptions mostly of weakly bound ones, near 200 K. The 55 free-energy barriers to desorption from metals were 22% off, mostly too high, which passes, but is no better than guessing one value for all (rev-vdW-DF2 was 30% off, mostly too low, and misses). Without Au and Ag r²SCAN+rVV10's error is 32%, which would miss. The 31 on bare oxides and graphite were 18% off, which passes (rev-vdW-DF2 was 29% off, and misses). The 20 prefactors of desorption were 1.5 decades off, mostly too high, which only just passes, but is no better than guessing one value for all. The 16 free-energy barriers to a first reaction on metals were 26% off, mostly too low, which misses (rev-vdW-DF2 was 26% off, mostly too low, and misses). The 14 free-energy barriers to a layer's decomposition on metals were 51% off, mostly too high, which misses, and is no better than guessing one value for all (rev-vdW-DF2 was 50% off, and misses). The worst was four times too high, in a perfect layer that left its fragments no free site, and 3 more layers gave no value. The 10 chances that a precursor reacts at a collision were 4.2 decades off, too high in 8, which misses, and is no better than guessing one value for all (rev-vdW-DF2 was 4.0 decades off, too high in 8, and misses). About half of those references are our estimates from the dose that saturates a face, whereas the calculation is for its best site. The 12 chances that H₂ or CH₄ reacts at a collision with a metal were 1.6 decades off, too high in 12, which passes (rev-vdW-DF2 was 1.0 decades off, too high in 10, and passes). The 43 full layers' densities were 27% off, which misses. On metals the outcome was right for 42 of 43 molecules that react on heating, and 18 of 27 that leave whole, which misses. Another 5 of its slowest cases hadn't ended. No rate was checked for a precursor of Mo, Ru or Hf, on a native oxide, or for any precursor on a layer. The Si₃N₄ slab isn't in its lowest form. The values here count from the slab as it was prepared, unless they say otherwise.", "definitions": "Energies are electronic ones, in eV, with no zero-point term. A binding energy, a top and a reaction energy count from the surface and the molecule apart, and are negative where they lie lower. A reaction's top is its highest saddle, or what stands in for one, and its products may lie higher still. Its barrier is that top above the whole molecule's bound state, as it's given. No barrier was searched between that state and the gas or a path's start, so the desorption barrier is taken as the binding's size. A reaction's values are those of the site where its path was followed, and its product may lie lower at another. A table of the fastest reaction's rates takes each method's own fastest at each temperature. But on a layer each reaction's way in from the gas was followed too, and gives the top where it's the harder step. A layer's loss counts from the intact layer, with any co-reactant apart. It's that of one of the better-held molecules, so a weaker one may go sooner, and the last ones later. A method that has no value for it is given r²SCAN+rVV10's in the fates. Those and the uptakes are a freshly dosed layer's, before any co-reactant. A star marks what is bound to the surface, and ·H a molecule or ligand that has taken up a hydrogen.", "rates": {"about": "Rates are by transition-state theory, from each named method's energies on r²SCAN+rVV10's structures, with a value for each temperature. The spread is the range of the methods' logarithms. rev-vdW-DF2 and optB88-vdW are close kin, so their agreement shows little. Gases are ideal, with their translation, rigid rotation, symmetry number and spin. Calculated vibrations are r²SCAN+rVV10's harmonic ones, of the whole molecule and of the surface's light atoms that it engages. A small imaginary one counts as real, and any under 50 cm⁻¹ is raised to that. Estimated vibrations come from a rule of ours, which turns a gas's rigid motions into soft vibrations and is fitted to calculated ones, so their prefactors are only typical ones. On 919 calculated states, most of them outside that fit, it misses the free energy's thermal part by 12% on average (about 13-fold in a rate at 280 °C), and by far more with bulky ligands, so it's shifted to match a like calculated state where there is one. For a bulky precursor that is bonded or reacting on an insulator's layer, that shift instead comes from fits of ours to how tightly its structure is held, made on about 4,000 calculated states. With each face left out in turn, they miss those states' thermal part by 5% on average (about threefold in a rate at 250 °C). They're less sure in the most crowded states, and at a top that is no saddle. On a conductor's layer the same fits are used, and are less sure, since they were made on insulators. They're corrected there by half of their mean miss on the clean face, for that precursor or else for others. Every site is taken to cover 0.2 nm², to match the calculated one, to ignore its neighbours and to trap each molecule that strikes it while it's empty. Desorption follows from that by detailed balance. “At once” marks a constant over kT/h, about 10¹³ s⁻¹, where this theory fails and no spread is given. A reaction's rate is how fast an unreacted site is converted for good, if that were its only reaction. A product can fall back until its by-product leaves, or until a further step uses it up, which is assumed to take a second. Only the time that a site spends unreacted is counted, so a rate can exceed that step's. A layer's group that leaves as a molecule counts as lost only once it's in the gas. An H atom that splits off an arriving molecule on a metal is assumed not to return. The rate includes the wait for a molecule, so it can't exceed the collisions, and methods that all reach that limit may still differ on the barrier. Tunnelling, other conformers and a weakly bound molecule's free gliding are left out, so the spread isn't the whole error. These are single steps on an ideal face, and not rates of growth.", "celsius": [150, 250, 350], "pressures_Pa": {"precursor": 10, "inhibitor": 100, "co-reactant": 100}}, "surfaces": {"Cu(111)": {"is": "bare Cu(111)", "work_function_eV": {"r²SCAN+rVV10": 4.93}}, "Si₃N₄": {"is": "amorphous Si₃N₄ with 4.3 NH₂ and 4.3 NH per nm²", "note": "This is one patch of 1.2 nm² of one glass, whose sites differ from each other and from other patches'. Its top has tetrahedra that share an edge, which may be unusually reactive.", "slab's_band_edges_from_the_vacuum_eV": {"r²SCAN+rVV10": {"highest_filled": -4.53, "lowest_empty": -0.76}, "HSE06-D3(BJ)": {"highest_filled": -5.15, "lowest_empty": -0.75}}}}, "precursor_on_the_clean_surfaces": {"Cu(111)": {"cell": "0.88 nm², 64 atoms before the gas, 4×4 k-points and 540 eV", "whole_molecule": {"held_by": "no bond or hydrogen bond, going by distances", "shortest_distances_Å": {"its N to the face's Cu": 3.08}, "bader_charge_of_the_bound_molecule_e": -0.1, "binding_energy_eV": {"r²SCAN+rVV10": -0.8, "rev-vdW-DF2": -0.54, "optB88-vdW": -0.74, "spread": "0.26 eV (32%)"}, "vibrations": "calculated", "desorption": {"log10_prefactor_per_second_at_250_C": 17.4, "log10_rate_constant_per_second": {"r²SCAN+rVV10": [9.0, 10.7, 11.7], "rev-vdW-DF2": [12.2, "at once", "at once"], "optB88-vdW": [9.7, 11.2, 12.2], "spread": [3.2, null, null]}}}, "fastest_reaction_by_r²SCAN+rVV10_at_250_C": {"equation": "Si(NCO)₄ → Si(NCO)₃* + NCO*", "doubts": ["Some of these results are doubtful; see the notes after them."], "sort": "scission of its Si–NCO bond", "lengths_at_its_top_Å": {"Si–N, parting": 1.81}, "bader_charge_of_the_gas's_atoms_at_its_end_e": -0.8, "barrier_eV": {"r²SCAN+rVV10": 1.08, "rev-vdW-DF2": 1.13, "optB88-vdW": 1.21, "spread": "0.13 eV (12%)"}, "top_eV": {"r²SCAN+rVV10": 0.28, "rev-vdW-DF2": 0.59, "optB88-vdW": 0.46, "spread": "0.31 eV (111%)"}, "reaction_energy_eV": {"r²SCAN+rVV10": -1.02, "rev-vdW-DF2": -0.45, "optB88-vdW": -0.56, "spread": "0.57 eV (56%)"}, "vibrations": "calculated", "log10_prefactor_per_second_at_250_C": 11.4, "notes_on_the_results": {"doubts": ["Its saddle is DFT's version of a proposed path's top, and wasn't joined to the reactants and the product, so a higher one may lie on the way."]}}, "log10_rate_of_the_fastest_reaction_per_site_per_second": {"r²SCAN+rVV10": [-5.7, -5.2, -6.4], "rev-vdW-DF2": [-9.7, -10.3, -11.0], "optB88-vdW": [-8.3, -9.2, -10.0], "spread": [4.0, 5.1, 4.6]}}, "Si₃N₄": {"cell": "1.16 nm², 105 atoms before the gas, 1×1 k-points and 540 eV", "whole_molecule": {"held_by": "2 hydrogen bonds between its O and the face's H", "shortest_distances_Å": {"its O to the face's H": 2.14}, "bader_charge_of_the_bound_molecule_e": -0.06, "binding_energy_eV": {"r²SCAN+rVV10": -0.98, "rev-vdW-DF2": -0.81, "optB88-vdW": -1.07, "HSE06-D3(BJ)": -1.08, "ωB97M-V": -1.07, "spread": "0.27 eV (28%)"}, "vibrations": "calculated", "desorption": {"log10_prefactor_per_second_at_250_C": 19.4, "log10_rate_constant_per_second": {"r²SCAN+rVV10": [9.0, 11.0, 12.3], "rev-vdW-DF2": [11.0, 12.6, "at once"], "optB88-vdW": [8.0, 10.2, 11.7], "HSE06-D3(BJ)": [7.8, 10.1, 11.5], "ωB97M-V": [7.9, 10.1, 11.6], "spread": [3.2, 2.5, null]}}}, "fastest_reaction_by_r²SCAN+rVV10_at_250_C": {"equation": "N–H* + Si(NCO)₄ → N–Si(NCO)₃* + HNCO", "sort": "exchange of its NCO with the face's N–H", "lengths_at_its_top_Å": {"N–H, parting": 1.04, "Si–N, parting": 2.55, "H–N, forming": 2.29, "Si–N, forming": 1.78}, "barrier_eV": {"r²SCAN+rVV10": 0.42, "rev-vdW-DF2": 0.42, "optB88-vdW": 0.41, "HSE06-D3(BJ)": 0.42, "ωB97M-V": 0.43, "spread": "0.02 eV (5%)"}, "top_eV": {"r²SCAN+rVV10": -0.56, "rev-vdW-DF2": -0.4, "optB88-vdW": -0.66, "HSE06-D3(BJ)": -0.66, "ωB97M-V": -0.64, "spread": "0.26 eV (46%)"}, "reaction_energy_with_the_by_product_in_the_gas_eV": {"r²SCAN+rVV10": -0.83, "rev-vdW-DF2": -0.73, "optB88-vdW": -0.93, "HSE06-D3(BJ)": -0.96, "ωB97M-V": -0.92, "spread": "0.23 eV (28%)"}, "desorption_barrier_of_the_by_product_eV": {"r²SCAN+rVV10": 0.58, "rev-vdW-DF2": 0.5, "optB88-vdW": 0.61, "HSE06-D3(BJ)": 0.59, "ωB97M-V": 0.57, "spread": "0.11 eV (19%)"}, "vibrations": "calculated", "log10_prefactor_per_second_at_250_C": 11.1}, "log10_rate_of_the_fastest_reaction_per_site_per_second": {"r²SCAN+rVV10": [1.5, 0.4, -0.3], "rev-vdW-DF2": [-0.4, -1.1, -1.6], "optB88-vdW": [2.8, 1.4, 0.5], "HSE06-D3(BJ)": [2.7, 1.4, 0.5], "ωB97M-V": [2.5, 1.2, 0.3], "spread": [3.2, 2.5, 2.1]}, "other_reactions": [{"equation": "Si(NCO)₄ → SiC₄N₄O₄*, with new covalent bonds", "doubts": ["Some of these results are doubtful; see the notes after them."], "r²SCAN+rVV10": {"reaction_energy_eV": -1.91}, "notes_on_the_results": {"doubts": ["Bonds changed as its surface was relaxed, so that may differ from its description."]}}]}}, "inhibitor_on_the_clean_surfaces": {"Cu(111)": {"cell": "0.88 nm², 64 atoms before the gas, 4×4 k-points and 510 eV", "whole_molecule": {"held_by": "1 bond between its N and the face's Cu", "shortest_distances_Å": {"its N to the face's Cu": 2.21}, "bader_charge_of_the_bound_molecule_e": 0.06, "binding_energy_eV": {"r²SCAN+rVV10": -1.18, "rev-vdW-DF2": -0.86, "optB88-vdW": -0.96, "spread": "0.32 eV (27%)"}, "vibrations": "calculated", "desorption": {"log10_prefactor_per_second_at_250_C": 17.2, "log10_rate_constant_per_second": {"r²SCAN+rVV10": [4.3, 6.8, 8.4], "rev-vdW-DF2": [8.1, 9.8, 11.0], "optB88-vdW": [6.9, 8.9, 10.2], "spread": [3.8, 3.0, 2.6]}}}, "fastest_reaction_by_r²SCAN+rVV10_at_250_C": {"equation": "aniline → NHPh* + H*, by N–H scission", "doubts": ["Some of these results are doubtful; see the notes after them."], "sort": "scission of its N–H bond", "lengths_at_its_top_Å": {"N–H, parting": 1.62}, "bader_charge_of_the_gas's_atoms_at_its_end_e": -0.78, "barrier_eV": {"r²SCAN+rVV10": 1.25, "rev-vdW-DF2": 1.4, "optB88-vdW": 1.56, "spread": "0.31 eV (25%)"}, "top_eV": {"r²SCAN+rVV10": 0.07, "rev-vdW-DF2": 0.54, "optB88-vdW": 0.6, "spread": "0.53 eV"}, "vibrations": "calculated", "log10_prefactor_per_second_at_250_C": 12.5, "notes_on_the_results": {"doubts": ["By r²SCAN+rVV10 at 250 °C its H could return within a second, so its rate holds only if that H is carried off.", "Its reaction energy is that of a lower form of the product, to which no way was calculated."]}}, "log10_rate_of_the_fastest_reaction_per_site_per_second": {"r²SCAN+rVV10": [0.6, 1.4, 1.3], "rev-vdW-DF2": [-3.9, -3.1, -2.5], "optB88-vdW": [-4.7, -3.7, -3.0], "spread": [5.3, 5.1, 4.3]}, "other_reactions": [{"equation": "aniline → C₆H₆N* + H*, by C–H scission"}]}, "Si₃N₄": {"cell": "1.16 nm², 105 atoms before the gas, 1×1 k-points and 510 eV", "whole_molecule": {"held_by": "1 hydrogen bond between its H and the face's N", "shortest_distances_Å": {"its H to the face's N": 2.11}, "bader_charge_of_the_bound_molecule_e": -0.02, "binding_energy_eV": {"r²SCAN+rVV10": -0.89, "rev-vdW-DF2": -0.82, "optB88-vdW": -0.97, "HSE06-D3(BJ)": -0.98, "ωB97M-V": -0.91, "spread": "0.16 eV (18%)"}, "vibrations": "calculated", "desorption": {"log10_prefactor_per_second_at_250_C": 17.1, "log10_rate_constant_per_second": {"r²SCAN+rVV10": [7.8, 9.6, 10.8], "rev-vdW-DF2": [8.7, 10.3, 11.4], "optB88-vdW": [6.8, 8.8, 10.1], "HSE06-D3(BJ)": [6.8, 8.8, 10.1], "ωB97M-V": [7.6, 9.4, 10.7], "spread": [1.9, 1.5, 1.3]}}}, "fastest_reaction_by_r²SCAN+rVV10_at_250_C": {"equation": "aniline → NHPh* + H*, by N–H scission, opening one of the face's Si–N bonds", "sort": "scission of its N–H bond", "lengths_at_its_top_Å": {"N–H, parting": 1.36, "N–Si, parting": 1.89, "H–N, forming": 1.26, "N–Si, forming": 2.05}, "bader_charge_of_the_gas's_atoms_at_its_end_e": -0.46, "barrier_eV": {"r²SCAN+rVV10": 1.58, "rev-vdW-DF2": 1.53, "optB88-vdW": 1.59, "HSE06-D3(BJ)": 1.59, "ωB97M-V": 1.71, "spread": "0.18 eV (11%)"}, "top_eV": {"r²SCAN+rVV10": 0.69, "rev-vdW-DF2": 0.71, "optB88-vdW": 0.62, "HSE06-D3(BJ)": 0.61, "ωB97M-V": 0.8, "spread": "0.19 eV (28%)"}, "vibrations": "calculated", "log10_prefactor_per_second_at_250_C": 11.9}, "log10_rate_of_the_fastest_reaction_per_site_per_second": {"r²SCAN+rVV10": [-8.0, -6.9, -7.6], "rev-vdW-DF2": [-8.3, -7.6, -8.0], "optB88-vdW": [-7.1, -6.1, -6.9], "HSE06-D3(BJ)": [-7.1, -6.0, -6.8], "ωB97M-V": [-9.3, -7.6, -7.5], "spread": [1.6, 1.2]}, "other_reactions": [{"equation": "NH₂* + aniline → NHPh* + NH₃", "r²SCAN+rVV10": {"reaction_energy_with_the_by_product_in_the_gas_eV": -0.27}}]}}, "inhibitor_layers": {"Cu(111)": {"form": "a layer of C₆H₆N from aniline, held by N–Cu bonds (aniline → C₆H₆N* + ½ H₂)", "height_Å": 6.4, "bonds_to_the_face": {"N–Cu": {"for_each_molecule": 2.0, "mean_Å": 2.04}}, "share_of_the_face_hidden_from_above": 1.0, "widest_opening_from_above_Å": 0.1, "widest_opening_with_one_missing_Å": 1.8, "energy_of_adding_the_first_eV": {"r²SCAN+rVV10": -0.46, "rev-vdW-DF2": -0.1, "optB88-vdW": -0.18, "spread": "0.36 eV (78%)"}, "loss_by_H₂O": {"equation": "C₆H₆N* + H₂O → aniline + OH*", "doubts": ["Some of these results are doubtful; see the notes after them."], "top_eV": {"r²SCAN+rVV10": 0.11, "rev-vdW-DF2": 0.24, "optB88-vdW": 0.2, "spread": "0.13 eV (118%)"}, "reaction_energy_with_the_by_product_in_the_gas_eV": {"r²SCAN+rVV10": 0.24, "rev-vdW-DF2": 0.18, "optB88-vdW": 0.34, "spread": "0.16 eV (67%)"}, "the_same_with_the_product_settled_to_a_lower_form_which_the_rates_do_not_use_eV": {"r²SCAN+rVV10": 0.1, "rev-vdW-DF2": 0.03, "optB88-vdW": 0.17, "spread": "0.14 eV (140%)"}, "vibrations": "calculated", "log10_rate_per_molecule_per_second": {"r²SCAN+rVV10": [0.7, 0.9, 1.0], "rev-vdW-DF2": [-0.9, -0.4, 0.0], "optB88-vdW": [-0.5, 0.0, 0.3], "spread": [1.6, 1.3, 1.0]}, "notes_on_the_results": {"doubts": ["The layer is crowded, in that its weakest molecule gains 0.6 eV less than a lone one in r²SCAN+rVV10. Any one molecule's loss can relieve that, so a fast loss may only thin the layer."]}}, "notes_on_the_results": {"doubts": ["At 200 °C, with the inhibitor at 100 Pa and what it gives off at 0.1 Pa, this layer's free energy is about 1.2 eV a cell above that of the clean face, by r²SCAN+rVV10 and a lone molecule's thermal terms. So it would fill only with more of the inhibitor, or less of that gas."]}}, "Si₃N₄": {"no_layer": "No layer was built, since by r²SCAN+rVV10 the whole molecule leaves within a second even at 100 °C, and no reaction that was found would leave a lasting product within an hour at 1 kPa and up to 400 °C."}}, "precursor_on_a_full_layer": {"Cu(111)": {"note": "These take the layer as given, though r²SCAN+rVV10 doesn't show it to stay at 350 °C.", "cell": "1.48 nm², with 212 atoms in the slab and its layer, 2×2 k-points and a cutoff of 540 eV", "whole_molecule": {"held_by": "no bond or hydrogen bond, going by distances", "shortest_distances_Å": {"its Si to an inhibitor's H": 2.93}, "height_of_its_Si_above_the_undisturbed_layer's_highest_heavy_atom_Å": 3.7, "bader_charge_of_the_bound_molecule_e": -0.02, "binding_energy_eV": {"r²SCAN+rVV10": -0.45, "rev-vdW-DF2": -0.38, "optB88-vdW": -0.57, "spread": "0.19 eV (42%)"}, "vibrations": "estimated", "desorption": {"log10_rate_constant_per_second": {"r²SCAN+rVV10": ["at once", "at once", "at once"], "rev-vdW-DF2": ["at once", "at once", "at once"], "optB88-vdW": [12.3, "at once", "at once"]}}}, "log10_rate_of_the_fastest_reaction_per_site_per_second": {"rev-vdW-DF2": [-22.1, -18.5, -16.0], "optB88-vdW": [-18.3, -15.4, -13.3]}}}, "precursor_on_a_layer_with_one_molecule_missing": {"Cu(111)": {"note": "These take the layer as given, though r²SCAN+rVV10 doesn't show it to stay at 350 °C.", "cell": "1.48 nm², with 199 atoms in the slab and its layer, 2×2 k-points and a cutoff of 540 eV", "whole_molecule": {"held_by": "no bond or hydrogen bond, going by distances", "shortest_distances_Å": {"its C to an inhibitor's H": 2.69}, "height_of_its_Si_above_the_undisturbed_layer's_highest_heavy_atom_Å": 3.5, "bader_charge_of_the_bound_molecule_e": -0.02, "binding_energy_eV": {"r²SCAN+rVV10": -0.47, "rev-vdW-DF2": -0.41, "optB88-vdW": -0.61, "spread": "0.20 eV (43%)"}, "vibrations": "estimated", "desorption": {"log10_rate_constant_per_second": {"r²SCAN+rVV10": ["at once", "at once", "at once"], "rev-vdW-DF2": ["at once", "at once", "at once"], "optB88-vdW": [11.8, 13.0, "at once"]}}}, "fastest_reaction_by_r²SCAN+rVV10_at_250_C": {"equation": "[C₆H₆N]* + Si(NCO)₄ → NCO* + [C₆H₆N]Si(NCO)₃, where the inhibitor's group is in square brackets", "doubts": ["Some of these results are doubtful; see the notes after them."], "sort": "an attack at the N that anchors the inhibitor, with a ligand going to the face's Cu", "lengths_at_its_top_Å": {"Si–N, parting": 1.7, "Si–N, forming": 2.66}, "barrier_eV": {"r²SCAN+rVV10": 1.43, "rev-vdW-DF2": 1.23, "optB88-vdW": 1.11, "spread": "0.32 eV (22%)"}, "top_eV": {"r²SCAN+rVV10": 0.96, "rev-vdW-DF2": 0.82, "optB88-vdW": 0.5, "spread": "0.46 eV (48%)"}, "reaction_energy_with_the_by_product_in_the_gas_eV": {"r²SCAN+rVV10": -0.18, "rev-vdW-DF2": -0.16, "optB88-vdW": -0.05, "spread": "0.13 eV (72%)"}, "desorption_barrier_of_the_by_product_eV": {"r²SCAN+rVV10": 0.66, "rev-vdW-DF2": 0.52, "optB88-vdW": 0.79, "spread": "0.27 eV (41%)"}, "vibrations": "estimated", "log10_prefactor_per_second_at_250_C": 11.1, "notes_on_the_results": {"doubts": ["Its saddle wasn't followed down to the reactants and the products.", "The single point of the reaction's top lies 0.13 eV below the run that made its structure, so the two are probably in different electronic states."]}}, "log10_rate_of_the_fastest_reaction_per_site_per_second": {"r²SCAN+rVV10": [-14.6, -12.3, -10.8], "rev-vdW-DF2": [-12.9, -11.0, -9.6], "optB88-vdW": [-9.1, -7.9, -7.1], "spread": [5.5, 4.4, 3.7]}, "other_reactions": [{"equation": "Si(NCO)₄ → Si(NCO)₃* + NCO*", "doubts": ["Its way in between the inhibitors wasn't followed all the way from the gas, and may have a higher point.", "Some of these results are doubtful; see the notes after them."], "r²SCAN+rVV10": {"reaction_energy_eV": 1.65}, "notes_on_the_results": {"doubts": ["At 250 °C its product mostly falls back.", "Its saddle wasn't followed down to the reactants and the products.", "The search drew one of the face's own Cu atoms 2.1 Å up, and the energies include that. No barrier to that was calculated.", "The search drew one of the face's own Cu atoms 2.3 Å up in the products, and the energies include that. No barrier to that was calculated."]}}]}}, "comparison": {"about": "These are calculated steps on ideal slabs, and no forecast of whether or where a film grows, even where the methods agree. A rule that we built on such steps called 22 of 50 published cases of selective deposition rightly (44%), where always saying “no selectivity” gets 25. What follows comes from the same states as the rates above. The precursor's uptake is how often an empty site gains it for at least a second. Where the bound molecule stays that long, every collision is assumed to count, less any that a calculated saddle before that state turns back. Otherwise it's the collisions times the chance of its likeliest reaction that leaves its central atom there. It has a range where a product can fall back or carry that atom off, or where the whole molecule, if it ignored its neighbours, would fill most sites but leaves within a second, as the further step that uses that state up takes a second or no time. Where r²SCAN+rVV10 has a by-product leave within that second, its calculated exit is the further step, and gives no range. By our own criterion the inhibitor stays where a lone molecule takes the layer's form within 100 s at 100 Pa, and then can't return to the gas within a second. A form that loses an H to a metal, or an acidic one to a bare metallic nitride's N or a metal's adsorbed O (whose hop to the metal is assumed), stays instead unless it's over 0.2 eV uphill in free energy, with that H adsorbed or gone as H₂ at 0.1 Pa, and always where we lack the H's energy. The layer is then taken to be complete, unless heat removes one of its molecules, or takes one over the top of a scission on a metal (other than a β hydrogen's), within a second, which may only thin it, and the precursor then has no rate. Nor has it where a form that wouldn't last crosses such a top, or loses one of two fragments other than H, sooner than it returns to the gas. Otherwise, where no form stays the surface is taken to be clean, though a few molecules may still break there, and where only another form does, whose layer wasn't calculated, the precursor has no rate. A layer is full by our own cut-off on what a further molecule gains, and a missing molecule's site is as it was before the inhibitor came. Further bonds, cross-links and reactions of a molecule's leftover ligands are left out, and only a few sorts of loss were searched. A form that has given off a by-product is assumed not to return, though on a hydroxylated oxide it might, by taking a neighbouring OH's proton.", "the_inhibitor's_fate": {"Cu(111)": {"note": "These leave out its decomposition, which has no calculated rate.", "r²SCAN+rVV10": ["stays but may not fill its layer", "stays only if its by-product can't return", "doesn't stay"], "rev-vdW-DF2": ["doesn't stay", "doesn't stay", "doesn't stay"], "optB88-vdW": ["doesn't stay", "doesn't stay", "doesn't stay"]}, "Si₃N₄": {"r²SCAN+rVV10": ["reacts too slowly to stay", "reacts too slowly to stay", "reacts too slowly to stay"], "rev-vdW-DF2": ["reacts too slowly to stay", "reacts too slowly to stay", "reacts too slowly to stay"], "optB88-vdW": ["reacts too slowly to stay", "reacts too slowly to stay", "reacts too slowly to stay"], "HSE06-D3(BJ)": ["reacts too slowly to stay", "reacts too slowly to stay", "reacts too slowly to stay"], "ωB97M-V": ["reacts too slowly to stay", "reacts too slowly to stay", "reacts too slowly to stay"]}}, "log10_of_the_precursor's_uptake_on_Cu(111)_over_that_on_Si₃N₄": {"without the inhibitor": {"r²SCAN+rVV10": [-7.3, -5.7, "-6.0 to -4.2"], "rev-vdW-DF2": [-9.3, "-9.2 to -6.9", "-9.3 to -5.4"], "optB88-vdW": [-11.0, "-10.6 to -8.2", "-10.5 to -6.5"], "spread": [3.7, 4.9, 4.5]}}, "at_250_C": {"the inhibitor": "By r²SCAN+rVV10, on Cu(111) the inhibitor stays only if its by-product can't return, and on Si₃N₄ it reacts too slowly to stay. On Cu(111) the layer's form lasts only if the H that it loses is carried off. On Cu(111) H₂O removes a better-held molecule of the layer in about 10^-1 s (C₆H₆N* + H₂O → aniline + OH*, +0.2 eV), which may only thin it, as it's crowded. What that leaves can differ from the calculated gap. On Cu(111) the full layer's free energy is about 1.7 eV a cell above that of the clean face, with its by-product at 0.1 Pa, so it may not fill. On Cu(111) no rate is given for the layer's loss by heat. By rev-vdW-DF2 and optB88-vdW, on Cu(111) it doesn't stay.", "without the inhibitor": "By r²SCAN+rVV10, on Cu(111) the precursor is taken up by reacting (Si(NCO)₄ → Si(NCO)₃* + NCO*), at about 10^-5 s⁻¹. On Cu(111) part of that reaction's way has no calculated top, so the rate may be too high. On Si₃N₄ the precursor is taken up by reacting (N–H* + Si(NCO)₄ → N–Si(NCO)₃* + HNCO), at about 10^0 s⁻¹. Its calculated uptake is at least tenfold faster on Si₃N₄ by all 3 methods."}}, "run_times": {"about": "Measured hours of all the calculations that this pair draws on, most of which other records share. A card is a GPU.", "programs": ["dft", "dft", "PET-MAD-S 1.6.0", "dft-python", "simple-dftd3 1.7"], "r²SCAN+rVV10": {"core_hours": 1452.98}, "rev-vdW-DF2": {"core_hours": 203.08}, "optB88-vdW": {"core_hours": 193.73}, "HSE06-D3(BJ)": {"core_hours": 17.62, "card_hours": 0.05}, "ωB97M-V": {"core_hours": 44.96, "card_hours": 0.09}, "searches, and other runs": {"core_hours": 574.5, "card_hours": 0.25}}}